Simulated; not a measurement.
{"property": "core-level binding energies and their shifts (XPS)", "surface": "fluorinated monoclinic ZrO₂(-111), with 18.0 F per nm²", "species": "The face's own top atoms, with nothing added.", "structure_from": "r²SCAN+rVV10 in our DFT code relaxed it.", "series": ["Core levels of fluorinated crystalline oxides, changing the oxide", "Core levels of monoclinic ZrO₂(-111), changing how the surface is ended"], "slab": "The slab was cut from the bulk crystal, with 3 trilayers, of which the lowest is held. Some of the top layer's O were each exchanged for two F, at places that were sought with the learned potential PET-MAD and ranked in r²SCAN+rVV10. That layer is an oxyfluoride, with about a quarter of the F below the surface. Its back has the same ending, which is held too. Here its cell has 48 F, 36 Zr and 48 O in all, on 1.33 nm². The clean face is metastable, as a rearranged form of a slab of 132 atoms lies about 1.8 eV lower in r²SCAN+rVV10.", "definition": "A binding energy is the energy that takes one electron out of that atom's core shell, with the other electrons relaxed and the nuclei held, as in the main line of an X-ray photoelectron spectrum (XPS). It counts from the clean face's vacuum level, with the substrate's own lines held where they are on the clean face, as spectra are aligned in practice. A measured spectrum counts from the sample's Fermi level, and so lies several eV lower, so it's the distances between the lines here, the substrate's included, that compare with one. A shift is this line less the other, so that a positive one is a higher binding energy. Its initial-state part is the change in the depth of the shell's Kohn–Sham level without a hole, and its final-state part is the rest, which is negative where the hole is better screened. Satellites, multiplets and vibrations are left out.", "method": "Plane-wave PAW DFT in VASP 6.6.1, in r²SCAN, HSE06 and PBEsol, all on that one structure, with a cutoff of 450 eV, real-space projectors, Gaussian smearing of 0.05 eV, the Γ point, and the Coulomb kernel cut off across the vacuum. The PAW files are F, Zr_sv and O. Each energy is the difference of two self-consistent total energies, with and without the hole (ΔSCF). The hole is spherical and has no spin, and the rest of the core is frozen. The runs have no spin. The electron leaves the slab. Our own classical correction turns the thin slab, with a hole in every cell, into a thick solid with one hole. It treats the hole as a charge in a layered dielectric (after Komsa and Pasquarello, Phys. Rev. Lett. 110, 095505, 2013), whose permittivity is the slab's own answer to a field in r²SCAN. With a hole the bands' fillings are held, with few or no empty bands, so VASP's warnings of too few bands and of their order are expected. The energy is minimised until a step gains under 3 meV, or for at most 16 steps (twice, if those still gain over 30), in PBEsol from the ground state's orbitals, and then in each other functional from the last one's. That aims at the state which grows out of the ground state, though where the hole pulls an empty level down, electrons can drift into it. Charges are Bader's, from critic2, and count the hole's own. They're only a rough guide to a shift, since a hole makes its atom's basin swell, and the border between two atoms of one element moves easily. A bond here is a distance within about 0.4 Å of the sum of two covalent radii.", "scale": "The calculation gives only differences, so each functional is made to match one measured line of each element, which no shift depends on: F 1s at 694.31 eV in HF gas (as given by Beach, 1985); Zr 3d5/2 at 178.8 eV from the Fermi level in zirconium (as given by the X-Ray Data Booklet), with HSE06 made to match r²SCAN on ZrCl4 gas instead; O 1s at 539.9 eV in H2O gas (as given by Ozaki et al., 2016). ", "known_errors": "Our lab check was on OH, water and small molecules on oxides, half of them on TiO₂. r²SCAN missed 14 measured shifts between two lines of one element in one sample by 0.30 eV on average, or 11% of their mean size (HSE06 by 0.31 eV and PBEsol by 0.29 eV), and by 1.1 at most, and had the right sign in 14 of the 14 of 0.2 eV or more. It missed 4 distances between lines of unlike elements by 0.34 eV on average, or 0.16% (HSE06 by 0.26 eV and PBEsol by 0.53 eV), and by 0.5 at most. That met our own marks. It had no case like this one, with such a species on this sort of substrate, so these values' errors may be larger. A transition metal's own line in a compound is less sure: r²SCAN missed 6 measured shifts of Ti, Cr, Fe and Co between gases by 0.45 eV on average, or 18% (HSE06 by 0.30 eV). The scale of Zr is set in a metallic crystal, and carries over to other materials less well. On such scales r²SCAN's binding energies of gases were off from measurements by -0.1 to +0.1 eV for Sn, -1.2 to -0.3 eV for Ti, -1.1 to -0.3 eV for Cr, +0.3 to +0.4 eV for Fe and +0.2 to +0.9 eV for Co (at most 0.3%), and no other element was tested. A distance between such a line and another element's has that error too, and shifts between like compounds should be surer. On the molecules by which we chose the PAW files, r²SCAN's shifts differed on average from those of all-electron PySCF, whose whole core relaxes, by 0.03 eV for F (3%; 8 molecules; 0.01 eV in the final-state part alone), 0.05 eV for Zr (2%; 4 molecules; 0.05 eV in the final-state part alone) and 0.03 eV for O (2%; 8 molecules; 0.05 eV in the final-state part alone). In tests on a few insulators and semiconductors, a line moved by 0.03 eV on average and 0.16 at most with the holes twice as far apart, at the same coverage (21 holes, in PBEsol); by 0.03 eV on average and 0.10 at most with a thicker slab (9 holes, in PBEsol); by 0.01 eV on average and 0.08 at most with a finer k-mesh (15 holes, in PBEsol); by 0.03 eV on average and 0.13 at most with a cutoff of 600 eV and exact projectors (9 holes, in r²SCAN). Between our thin slabs of one compound, the distance of the substrate's own lines from each other varies by up to about 0.4 eV (0.7 in SrTiO₃). A line also depends on its structure: bonds 0.02 Å shorter moved one molecule's Hf 4f by 0.22 eV.", "substrate": {"about": "Its own lines are of a hole on one atom near the clean slab's middle, which is only 5 Å under its outermost atoms, moved by their initial-state shifts to the mean of that element's atoms there.", "binding_energy_eV": {"Zr 3d5/2": {"r²SCAN": 188.98, "HSE06": 189.14, "PBEsol": 188.5}, "O 1s": {"r²SCAN": 537.51, "HSE06": 537.64, "PBEsol": 537.52}}, "standard_deviation_of_those_atoms'_levels_in_r²SCAN_eV": {"Zr": 0.07, "O": 0.19}, "electronic_permittivity_in_the_slab's_middle_in_r²SCAN": 4.8}, "lines": [{"line": "F 1s", "atom": "F1", "which_is": "F bonded to Zr", "atoms_like_it_with_itself": 3, "bond_lengths_ang": {"Zr": [1.89]}, "height_over_the_clean_face's_outermost_heavy_atom_ang": 0.0, "binding_energy_eV": {"r²SCAN": 690.87, "HSE06": 690.88, "PBEsol": 690.83}, "in_r²SCAN": {"bader_charge_without_and_with_the_hole_e": [-0.64, 0.05], "correction_for_the_hole's_images_already_included_eV": 2.41}}, {"line": "Zr 3d5/2", "atom": "Zr2", "which_is": "Zr bonded to 5 F and 3 O", "atoms_like_it_with_itself": 3, "bond_lengths_ang": {"F": [1.89, 2.2, 2.23, 2.34, 2.41], "O": [2.03, 2.17, 2.19]}, "height_over_the_clean_face's_outermost_heavy_atom_ang": -1.8, "binding_energy_eV": {"r²SCAN": 189.86, "HSE06": 190.04, "PBEsol": 189.35}, "shifts": [{"from": "the substrate's own line", "eV": {"r²SCAN": 0.88, "HSE06": 0.9, "PBEsol": 0.85}, "initial-state_part_in_r²SCAN_eV": 0.4, "final-state_part_in_r²SCAN_eV": 0.48}], "in_r²SCAN": {"bader_charge_without_and_with_the_hole_e": [2.76, 2.88], "correction_for_the_hole's_images_already_included_eV": 2.22}}, {"line": "O 1s", "atom": "O3", "which_is": "O bonded to 3 Zr", "atoms_like_it_with_itself": 3, "bond_lengths_ang": {"Zr": [1.97, 2.03, 2.16]}, "height_over_the_clean_face's_outermost_heavy_atom_ang": -1.9, "binding_energy_eV": {"r²SCAN": 538.06, "HSE06": 538.18, "PBEsol": 538.03}, "shifts": [{"from": "the substrate's own line", "eV": {"r²SCAN": 0.55, "HSE06": 0.54, "PBEsol": 0.51}, "initial-state_part_in_r²SCAN_eV": 0.29, "final-state_part_in_r²SCAN_eV": 0.26}], "in_r²SCAN": {"bader_charge_without_and_with_the_hole_e": [-1.26, -0.78], "correction_for_the_hole's_images_already_included_eV": 2.21}}, {"line": "F 1s", "atom": "F4", "which_is": "F bonded to 2 Zr", "atoms_like_it_with_itself": 9, "bond_lengths_ang": {"Zr": [2.05, 2.33]}, "height_over_the_clean_face's_outermost_heavy_atom_ang": -0.9, "binding_energy_eV": {"r²SCAN": 691.89, "HSE06": 691.92, "PBEsol": 691.76}, "in_r²SCAN": {"bader_charge_without_and_with_the_hole_e": [-0.73, -0.01], "range_of_the_like_atoms'_initial-state_shifts_from_this_one_eV": [-0.17, 0.27], "correction_for_the_hole's_images_already_included_eV": 2.29}}, {"line": "F 1s", "atom": "F5", "which_is": "F bonded to 3 Zr", "atoms_like_it_with_itself": 3, "bond_lengths_ang": {"Zr": [2.07, 2.2, 2.41]}, "height_over_the_clean_face's_outermost_heavy_atom_ang": -1.5, "binding_energy_eV": {"r²SCAN": 693.49, "HSE06": 693.58, "PBEsol": 693.28}, "in_r²SCAN": {"bader_charge_without_and_with_the_hole_e": [-0.75, -0.03], "correction_for_the_hole's_images_already_included_eV": 2.23}}, {"line": "Zr 3d5/2", "atom": "Zr6", "which_is": "Zr bonded to 5 F and 4 O", "atoms_like_it_with_itself": 3, "bond_lengths_ang": {"F": [1.9, 2.05, 2.2, 2.29, 2.37], "O": [2.16, 2.22, 2.45, 2.56]}, "height_over_the_clean_face's_outermost_heavy_atom_ang": -2.1, "binding_energy_eV": {"r²SCAN": 190.34, "HSE06": 190.55, "PBEsol": 189.78}, "shifts": [{"from": "the substrate's own line", "eV": {"r²SCAN": 1.36, "HSE06": 1.41, "PBEsol": 1.28}, "initial-state_part_in_r²SCAN_eV": 0.99, "final-state_part_in_r²SCAN_eV": 0.37}], "in_r²SCAN": {"bader_charge_without_and_with_the_hole_e": [2.77, 2.85], "correction_for_the_hole's_images_already_included_eV": 2.19}}, {"line": "Zr 3d5/2", "atom": "Zr7", "which_is": "Zr bonded to 3 O and 4 F", "atoms_like_it_with_itself": 3, "bond_lengths_ang": {"O": [1.97, 1.99, 2.24], "F": [2.01, 2.07, 2.16, 2.36]}, "height_over_the_clean_face's_outermost_heavy_atom_ang": -2.3, "binding_energy_eV": {"r²SCAN": 189.86, "HSE06": 190.06, "PBEsol": 189.34}, "shifts": [{"from": "the substrate's own line", "eV": {"r²SCAN": 0.88, "HSE06": 0.92, "PBEsol": 0.84}, "initial-state_part_in_r²SCAN_eV": 0.53, "final-state_part_in_r²SCAN_eV": 0.35}], "in_r²SCAN": {"bader_charge_without_and_with_the_hole_e": [2.72, 2.81], "correction_for_the_hole's_images_already_included_eV": 2.16}}, {"line": "Zr 3d5/2", "atom": "Zr8", "which_is": "Zr bonded to 3 F and 4 O", "atoms_like_it_with_itself": 3, "bond_lengths_ang": {"F": [2.02, 2.18, 2.2], "O": [2.07, 2.09, 2.13, 2.14]}, "height_over_the_clean_face's_outermost_heavy_atom_ang": -2.7, "binding_energy_eV": {"r²SCAN": 189.72, "HSE06": 189.92, "PBEsol": 189.21}, "shifts": [{"from": "the substrate's own line", "eV": {"r²SCAN": 0.74, "HSE06": 0.78, "PBEsol": 0.71}, "initial-state_part_in_r²SCAN_eV": 0.54, "final-state_part_in_r²SCAN_eV": 0.2}], "in_r²SCAN": {"bader_charge_without_and_with_the_hole_e": [2.7, 2.78], "correction_for_the_hole's_images_already_included_eV": 2.13}}], "agreement_of_the_functionals": {"shifts_whose_sign_they_agree_on": 5, "shifts_whose_sign_they_disagree_on": 0, "their_mean_span": "0.07 eV, or 8% of the shifts' mean size"}, "structure": {"about": "In Å, with z along the outward normal. The atoms with lines are numbered, and the slab's nearest atoms follow.", "cell_ang": [[11.97, 0.0, 0.0], [-4.981, 11.115, 0.0], [0.0, 0.0, 21.0]], "atoms": ["F1 0.00 0.00 0.00", "Zr2 -5.98 3.19 -1.79", "O3 -0.51 5.05 -1.87", "F4 -1.82 6.97 -0.92", "F5 -1.26 1.68 -1.46", "Zr6 -3.29 -1.93 -2.09", "Zr7 -0.07 3.17 -2.26", "Zr8 -3.05 1.62 -2.74", "Zr -0.32 -0.52 -1.79", "F -5.65 3.70 0.00", "F -3.46 -3.08 -0.59", "O -0.09 2.74 -4.20", "F 1.27 2.74 -0.82", "F -4.22 1.98 -1.13", "O -6.83 1.34 -1.87", "Zr 0.34 6.89 -1.79", "Zr -2.62 5.48 -2.09", "F -2.49 -0.44 -0.92", "O -4.82 2.42 -3.48", "O -2.16 3.50 -2.98", "O -2.78 1.71 -4.85", "O -1.90 -0.11 -3.23", "F 1.94 3.61 -2.91", "O -1.18 -2.36 -1.87", "O -7.54 3.59 -3.23", "F -4.38 -0.10 -2.92", "F -4.66 4.78 -2.53", "F -5.33 -2.62 -2.53", "O -2.83 -3.91 -2.98", "F -8.14 3.27 -0.92", "F 0.99 1.08 -2.53", "F -5.04 -0.96 -0.82"]}, "run_times": ["the ground state of a slab in VASP, in PBEsol and then r²SCAN and then HSE06, with its answer to a field (132 atoms): 6,610 s on 16 vCPUs (AMD EPYC).", "a core hole of a slab in VASP, in PBEsol and then r²SCAN and then HSE06, 10 runs (132 atoms): 1,640 to 3,456 s each on 16 vCPUs (AMD EPYC, Intel Xeon)."]}